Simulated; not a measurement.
{"step": "Rh(acac)2* + H* → Rh(acac)* + Hacac*", "abbreviations": {"Hacac": "acetylacetone (enol), C5H8O2", "acac": "acetylacetonate, C5H7O2"}, "face": "RhAl(110)", "about": "Part of a network of reactions for the thermal atomic layer deposition of RhAl on itself. The slab was cut from the crystal at rev-vdW-DF2's lattice (a = 2.990 Å), and is 6.4 Å thick, with its lowest 50% of atoms held and Al and Rh outermost. In rev-vdW-DF2 it had the lowest surface energy of 8 endings of 5 low-index faces that aren't polar, each in its smallest cell, at chemical potentials midway between those of the film's equilibria with its two neighbouring solids. In rev-vdW-DF2's tests of this slab with Cl, CO and an adatom, a finer k-mesh than the energies' moved an energy of adsorption by up to 0.04 eV (2.3%), a wider cell (where the site was the same) by 0.009 eV (0.5%), and more held layers by 0.06 eV (3.7%), where the percentages are of those energies' mean size.", "method": "Plane-wave PAW DFT in our DFT code. rev-vdW-DF2 made the structures and vibrations, from starts that learned potentials proposed, and r²SCAN+rVV10, optB88-vdW and RPBE are single points on those structures. optB88-vdW is close kin to rev-vdW-DF2, so their agreement shows little, and RPBE has no dispersion, so it binds large fragments too weakly. A star marks what is adsorbed. Each fragment is alone in its cell on a clean face, where a film that grows is crowded and rough. Energies are electronic, with no zero-point energy unless they say so. The slab is Al56Rh56, with its lowest 56 atoms held, in a cell of 1.77 nm² by 25 Å, with a dipole correction. Its k-mesh is 2×2 shifted for structures and 2×2 shifted for energies, which are extrapolated from a Gaussian smearing of 0.2 eV. Each energy had a search for lower electronic states. rev-vdW-DF2's also tested for a magnet, and the other methods have spin only where it found one. Wavenumbers are with the slab held still, so by the reduced mass the stretch of a bond to one of its atoms is too low, by up to about half where that atom is much the lighter. Reactants and products are each at their lowest found, and apart, from runs that aren't among those timed here. Atoms count as bonded within 1.22 times the sum of their covalent radii plus 0.1 Å, and hollows of different stacking aren't told apart.", "search": "The learned potential PET-MAD began 64 scans, and refined the lowest. Another learned potential climbed from 32 copies of the lowest tops. A second search began from a low pose of Rh(acac)2* that DFT had relaxed. DFT tried 4 of the lowest paths, and a lower one may exist. Moves between sites and conformers are taken to be faster than the step. One calculator jumped between all these structures, which is the likely cause of any warning on its trajectory's energy.", "known_errors": ["Against 15 barriers of small molecules on Ru, Rh, Ir and NiAl, derived from measurements (three are those of functionals that match molecular beams, one of them RPBE), the mean absolute error was 0.41 eV (46% of the mean size) in rev-vdW-DF2, 0.50 (55%) in r²SCAN+rVV10, 0.35 (39%) in optB88-vdW and 0.16 (18%) in RPBE. On average rev-vdW-DF2 put the 7 from the gas 0.56 eV (77%) too low, the 5 splittings on the surface 0.29 eV (31%) too low and the 3 recombinations 0.28 eV (22%) too high. In rev-vdW-DF2, 29 differences between them of over 0.2 eV (0.87 on average) were 58% off, and 86% had the right sign. So rev-vdW-DF2 missed our pass mark (0.2 eV and 25%, with differences under 50% off and 85% right in sign). RPBE met it. Trends between faces are barely tested. No measured case had a halogen, a precursor or a large ligand, or was on Mo or a silicide.", "In all 26 whole reactions that were checked against tabulated enthalpies (of metal halides, carbonyls and RuO₄), all four methods put the way from the gaseous precursor to the film too far uphill, by a mean 1.6 to 1.9 eV a molecule (47% to 57% of the mean size). Their spread doesn't show this error, and how it's shared among the steps is unknown.", "A random 162 steps were searched again on PET-MAD alone, about three times as hard and from another seed. In rev-vdW-DF2 its top was over 0.1 eV lower (about 14% of a typical barrier) in 24, and that much higher in 11. Only 10 of the lower ones were converged saddles that lead to the products, and those were at most 0.5 eV lower.", "As a test of the program alone, VASP made r²SCAN+rVV10 single points on the same structures for 1099 steps of smaller fragments without spin. Its barriers differed from our DFT code's by a mean 0.004 eV (0.6% of their mean size), and by at most 0.03."], "outcome": "The top is a saddle that was converged on DFT's forces, with a negative curvature along its mode. DFT relaxations from its two sides gave the structures before and after it. Those could stop at 0.05 eV/Å, so either may be a shelf and no true minimum. It's the highest point of a path of several stages, not all of which DFT followed.", "top_above_the_reactants_eV": {"r²SCAN+rVV10": 1.98, "optB88-vdW": 2.23}, "reaction_energy_eV": {"rev-vdW-DF2": 0.54, "r²SCAN+rVV10": 0.58, "optB88-vdW": 0.64, "RPBE": 0.69, "range": "0.15 eV, 24% of their mean size (0.10 eV without RPBE)", "signs": "agree"}, "rates": {"about": "By transition-state theory, at kT/h over the highest in free energy of the top and the two sides, with no tunnelling, diffusion or count of equivalent paths. Where two fragments meet, a constant is per site, and is to be multiplied by both coverages. The adsorbate's atoms vibrate harmonically on a rigid slab, with imaginary modes and those under 50 cm⁻¹ raised to that, which understates the entropy of what is loosely bound.", "°C": [200, 300, 400], "forward": {"rev-vdW-DF2_zero_point_change_to_the_top_eV": 0.01, "rev-vdW-DF2_prefactor_over_the_top_at_300_°C_per_s": "1.5e+13", "log10_rate_constant_per_s": {"rev-vdW-DF2": [-8.5, -4.7, -2.1], "r²SCAN+rVV10": [-8.1, -4.3, -1.7], "optB88-vdW": [-10.8, -6.6, -3.6], "RPBE": [-8.5, -4.7, -2.0], "range": [2.7, 2.3, 1.9], "range_without_RPBE": [2.7, 2.3, 1.9]}}, "backward": {"rev-vdW-DF2_zero_point_change_to_the_top_eV": -0.09, "rev-vdW-DF2_prefactor_over_the_top_at_300_°C_per_s": "3.5e+13", "log10_rate_constant_per_s": {"rev-vdW-DF2": [-1.4, 1.3, 3.1], "r²SCAN+rVV10": [-0.5, 2.0, 3.8], "optB88-vdW": [-2.5, 0.3, 2.4], "RPBE": [0.3, 2.7, 4.3], "range": [2.8, 2.4, 1.9], "range_without_RPBE": [2.0, 1.7, 1.4]}}}, "in_rev-vdW-DF2": {"apart": {"Rh(acac)2*": "Rh to 2 Al and 2 Rh; O to 1 Al and 1 Rh (×2); O to 1 Al (×2)", "H*": "H to 1 Al and 2 Rh", "Rh(acac)*": "Rh to 2 Al and 2 Rh; O to 1 Al; O to 1 Al and 1 Rh", "Hacac*": "C to 1 Rh (×3); O to 1 Al (×2)"}, "along_the_path": {"before": {"eV_against_the_top_on_the_structures_mesh": -1.26, "forming_O29–H30_Å": 3.42, "bonded": "Rh to 2 Al and 1 Rh; C to 1 Rh (×3); O to 1 Al; H to 1 Al and 2 Rh"}, "top": {"eV_against_the_top_on_the_structures_mesh": 0.0, "parting_Rh1–O21_Å": 2.03, "forming_O29–H30_Å": 1.18, "bonded": "Rh to 2 Al and 1 Rh; C to 1 Rh (×3)"}, "after": {"eV_against_the_top_on_the_structures_mesh": -0.06, "parting_Rh1–O21_Å": 2.03, "forming_O29–H30_Å": 1.02, "bonded": "Rh to 2 Al and 1 Rh; C to 1 Rh (×3)"}}, "at_the_top": {"bonds_to_the_slab_Å": {"Rh1–Al(s)": [2.65, 2.72], "Rh1–Rh(s)": [3.11], "C8–Rh(s)": [2.42], "C22–Rh(s)": [2.25], "C24–Rh(s)": [2.31]}, "own_bonds_Å": {"C2–C6": 1.5, "C6–O7": 1.28, "C6–C8": 1.43, "C8–C10": 1.44, "C10–C11": 1.5, "Rh1–O15": 2.04, "C10–O15": 1.28, "C16–C20": 1.5, "Rh1–O21": 2.03, "C20–O21": 1.28, "C20–C22": 1.44, "C22–C24": 1.44, "C24–C25": 1.52, "Rh1–O29": 2.12, "C24–O29": 1.42, "O29–H30": 1.18}, "bader_charge_e": -0.68, "bader_charges_e": {"Rh1": 0.46, "C2": -0.0, "C6": 0.73, "O7": -1.07, "C8": -0.1, "C10": 0.74, "C11": -0.01, "O15": -1.08, "C16": -0.0, "C20": 0.75, "O21": -1.07, "C22": -0.1, "C24": 0.34, "C25": 0.02, "O29": -1.05}, "work_function_eV": {"clean": 5.02, "with_it": 3.91}, "d_band_centre_of_the_bonded_atoms_when_clean_eV": -1.62, "largest_move_of_a_slab_atom_Å": 0.26, "wavenumbers_cm-1": "951i 49 56 73 92 100 104 111 121 136 150 160 165 166 183 192 197 209 224 248 256 272 287 290 306 324 388 410 432 448 484 486 549 564 580 620 662 673 778 809 846 903 908 913 963 976 985 990 1002 1003 1008 1011 1036 1105 1130 1164 1198 1228 1279 1337 1340 1342 1351 1369 1384 1395 1402 1411 1412 1417 1427 1432 1443 1444 1462 1471 2906 2921 2922 2927 2961 2986 2987 2987 3015 3025 3027 3029 3056 3072", "structure_Å": "Rh1 0.00 0.00 2.14; C2 3.27 2.59 3.20; H3 4.06 1.93 2.81; H4 3.25 2.46 4.30; H5 3.49 3.63 2.96; C6 1.93 2.17 2.67; O7 1.74 0.90 2.61; C8 0.94 3.16 2.38; H9 1.24 4.18 2.65; C10 -0.46 2.88 2.59; C11 -1.34 3.98 3.13; H12 -1.29 3.93 4.23; H13 -1.00 4.97 2.81; H14 -2.39 3.83 2.82; O15 -1.01 1.73 2.49; C16 1.50 -3.91 3.20; H17 1.28 -4.93 2.84; H18 1.37 -3.89 4.30; H19 2.55 -3.66 2.98; C20 0.57 -2.89 2.61; O21 1.02 -1.70 2.57; C22 -0.76 -3.31 2.27; H23 -0.99 -4.32 2.63; C24 -1.93 -2.49 2.11; C25 -3.18 -2.94 2.85; H26 -3.06 -2.67 3.92; H27 -3.33 -4.02 2.75; H28 -4.09 -2.42 2.49; O29 -1.83 -1.08 2.19; H30 -2.68 -0.63 1.51; Al(s) -1.26 -0.77 -0.14; Al(s) 1.18 0.87 -0.07; Rh(s) 1.20 -1.72 -0.16; Rh(s) 1.14 3.47 -0.01; Rh(s) -1.29 -3.36 0.08"}}, "notes": ["Whatever has over nine atoms other than H is in a wider cell than the rest. Each energy is taken against its own cell's clean slab."], "run_times": ["a search for a fragment's poses with the learned potential PET-MAD (141 atoms): 1,115 s on 16 vCPUs (AMD EPYC).", "a search for a step's saddles with the learned potential PET-MAD, 2 runs (142 atoms): 3,652 to 7,708 s each on 16 vCPUs (Intel Xeon).", "rev-vdW-DF2 search for a saddle and its ends in our DFT code, with the learned potential PET-MAD choosing the steps, 2 runs (142 atoms): 2,309 to 6,391 s each on 16 vCPUs (AMD EPYC, Intel Xeon).", "rev-vdW-DF2 relaxation of a slab in our DFT code (112 atoms): 67 s on 16 vCPUs (AMD EPYC).", "rev-vdW-DF2 single point on a slab in our DFT code, with a search for lower electronic states, 3 runs (112 to 142 atoms): 44 to 496 s each on 16 vCPUs (AMD EPYC).", "r²SCAN+rVV10 single point on a slab in our DFT code, with a search for lower electronic states, 2 runs (112 to 142 atoms): 207 to 247 s each on 16 vCPUs (AMD EPYC, Intel Xeon).", "optB88-vdW single point on a slab in our DFT code, with a search for lower electronic states, 2 runs (112 to 142 atoms): 49 to 58 s each on 16 vCPUs (AMD EPYC).", "RPBE single point on a slab in our DFT code, with a search for lower electronic states, 2 runs (112 to 142 atoms): 45 to 67 s each on 16 vCPUs (AMD EPYC, Intel Xeon).", "searches for saddles and their ends with a learned potential, and not DFT (142 atoms): 26 s on one shared H100.", "rev-vdW-DF2 relaxation of a held top in our DFT code, with the learned potential PET-MAD choosing the steps (142 atoms): 365 s on 16 vCPUs (Intel Xeon).", "rev-vdW-DF2 force constants of an adsorbate by finite differences in our DFT code, 5 runs (142 atoms): 1,035 to 3,994 s each on 16 vCPUs (AMD EPYC, Intel Xeon)."]}